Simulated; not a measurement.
{"formula": "Na2FeRhO4", "space_group": "P2/m", "property": "magnetic ground state among collinear orders", "method": {"name": "r²SCAN+U (U = 2.5 eV on Fe)", "program": "dft", "known_error": "On oxides and halides with a U in our tests, it told rightly whether a magnet has a net moment or is an antiferromagnet in 158 of 184, missed measured ordered moments by 0.3 μB on average, and gave an order to 10 of 11 that really have none. Its competing phases and elements may have used any of our builds. Put on one zero, their energies agreed within 0.13 meV per atom in nine of ten, but about one magnetic run in fifty ended in another state."}, "notes": ["The moments are spins alone, and a site's is that within a sphere whose radius is about 0.4 of its atom's shortest bond.", "A label such as O1 counts that element's sites, in the structure's order.", "In our tests on oxides, the gap in r²SCAN with a U missed measured ones by 0.5 eV on average, and was about as often too wide as too narrow."], "caution": "Some of these results are doubtful; see the notes after them.", "values": {"magnetic_order": "antiferromagnetic", "kind_of_order_is_decided_in_this_method": true, "net_moment_μB_per_formula_unit": 0.0, "site_moments_μB": {"Fe": [4.0, -4.0], "Rh": [0.03, -0.03], "O1": [0.21, -0.21], "O2": [0.1, -0.1]}, "list_of_orders": [{"order": "the ground state's order (spins opposed in none of the Fe–Fe pairs at 3.07 Å, none at 5.26 Å and all at 5.57 Å)", "energy_meV_per_magnetic_atom": -1.2}, {"order": "spins opposed in none of the Fe–Fe pairs at 3.07 Å, half at 5.26 Å and half at 5.57 Å", "energy_meV_per_magnetic_atom": -0.8}, {"order": "spins opposed in none of the Fe–Fe pairs at 3.07 Å, half at 5.26 Å and all at 5.57 Å", "energy_meV_per_magnetic_atom": -0.8}, {"order": "spins opposed in none of the Fe–Fe pairs at 3.07 Å, all at 5.26 Å and none at 5.57 Å", "energy_meV_per_magnetic_atom": -0.5}, {"order": "parallel spins", "energy_meV_per_magnetic_atom": 0}, {"order": "spins opposed in all of the Fe–Fe pairs at 3.07 Å, none at 5.26 Å and none at 5.57 Å", "energy_meV_per_magnetic_atom": 12.1}]}, "structure": {"cell": {"a": 5.263, "b": 3.068, "c": 5.566, "beta": 108.58}, "sites": [["Na", "1a", 0, 0, 0], ["Na", "1e", 0.5, 0.5, 0], ["Fe", "1f", 0, 0.5, 0.5], ["Rh", "1g", 0.5, 0, 0.5], ["O", "2m", 0.2312, 0, 0.7057], ["O", "2n", 0.2634, 0.5, 0.2973]], "relaxed_in": "r²SCAN+U (U = 2.5 eV on Fe)", "starting_structure": "a calculated one from the Alexandria database"}, "ground_state": {"method": "r²SCAN+U", "program": "dft", "energy_above_hull_meV_per_atom": 0}, "notes_on_the_results": {"notes": ["By their coarse meshes of k-points, the list's energies can be several meV off.", "Spins are parallel out to 5.26 Å, and opposed in all of the Fe–Fe pairs at 5.57 Å and in none at 6.09 Å. The spins form alternating (001) layers, 5.3 Å apart.", "This is the lowest state found from 13 collinear starts. The list's distances and energies, per Fe, are from rougher runs with fewer k-points, on the structure relaxed from parallel spins. With the full k-points, and relaxed only where that promised a gain, this state lies 1.2 meV per Fe below parallel spins. Relaxing this order promised next to no gain, so its structure is the one to which the parallel start relaxed. The list leaves out further states, from −0.5 up."]}}